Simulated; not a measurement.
{"title": "Electromigration barriers: the Ta adatom on Ta2Si(101)", "crystal": {"formula": "Ta2Si", "structure": "CuAl2 type", "space group": "I4/mcm (140)", "r²SCAN conventional cell's edges in Å, and its angles": [6.166, 6.166, 5.051, 90.0, 90.0, 90.0]}, "face": "An ideal cut, bare and relaxed, with no search for a reconstruction or segregation. It has Si and Ta outermost. Of this plane's 3 ideal cuts it's the lowest in r²SCAN, at the exact composition. Those cuts are all between whole layers. A face with only part of its top layer wasn't among them, and can be lower.", "method": "Plane-wave PAW DFT, in a periodic slab of 60 atoms, 8.3 Å thick, with its lowest layers held, about 15 Å of vacuum and a dipole correction, at the perfect crystal's lattice at 0 K, with no spin–orbit coupling or zero-point energy. The learned potential PET-MAD proposed the starting structures, and gives none of the values. Structures and vibrations are r²SCAN's, without spin, with 0.25 eV of Gaussian smearing and k-points about 0.25 Å⁻¹ apart. Energies are single points on an interpolated mesh that is twice as fine, extrapolated from 0.15 eV of smearing to none, each with a search for lower electronic and magnetic states at 0.31 Å⁻¹. PBEsol and RPBE take those structures, scaled to their own volumes of the crystal. The smooth cutoff's middle is 360 eV in r²SCAN and 360 eV in the others. The vibrations of the saddle of hop 2 were run separately, in 5 minutes on an H100, and aren't among its listed runs.", "lab_check": "This method missed its lab check. The main method differed from 11 measured barriers of a metal's own adatom, on faces of Al, Cu, Ir, Rh and W, by 22% on average (9 too high), and gave no value for 1 more. Our limit for passing is 20%. Vacancies, formation energies and compounds' faces are unchecked.", "our_tests": "In r²SCAN, on pure metals, larger slabs moved 47 defects' easiest barriers on average by 5% of their mean size (0.29 eV at most, and 8 by over 10%), their formation energies by 10% (0.22 eV, and 22), and 39 activation energies by 4% (0.28 eV, and 7). Denser k-points moved barriers and activation energies by under 1% on average, and δD's prefactor by up to twofold. Compounds' faces weren't tested so. A search can miss a lower form or route. ", "about": "As this defect travels it carries 1 Ta atom with it. A migration barrier is the highest saddle of the lowest route found on which the defect advances without end, over the lowest form that has the same atoms, which needn't lie on that route. How much it carries depends on its number too, so the activation energy adds its formation energy, with atoms taken from or given to the bulk. That is an effective energy at 300 °C, with the chemical potentials that the bulk's single defects set at the exact composition. δD is its number per area in equilibrium, with its vibrations' entropy, times its diffusion coefficient and an atom's volume, on a terrace with no steps or thermal expansion. Neither δD nor the activation energy is given where it forms for under 0.15 eV in this slab, since a face with so cheap a defect wouldn't stay as it was cut. Rates are from classical harmonic transition-state theory, with the forms in equilibrium with each other, and are poor for barriers under about 0.15 eV. All methods use r²SCAN's vibrations of all the free atoms, in which any mode under 0.6 THz counts as that, but for a saddle's unstable one. Diffusion is that of a walk on the listed hops. A hop with no prefactor of its own takes that of r²SCAN's limiting one, and a form with no vibrations of its own takes the entropy of r²SCAN's lowest. The walk's count of parallel paths can be threefold off. The temperatures stand for a working chip, an accelerated test and the hottest step in making its wiring, at zero pressure. The current's force isn't calculated here. Lengths are in Å, volumes in Å³, charges in e and moments in μB. Bader charges are rough, and are left out where the program found their basins unstable. In r²SCAN the Ta adatom on (101) rests at 0 K as Ta on Si's site and Si adatom, which is 0.25 eV lower, and its barrier counts from there.", "search": {"about": "The potential tried the extra atom's hops, alone and in exchange with a neighbour. The defect could have at most two further misplaced atoms or empty sites, within about 5 Å, and no deeper than 1.6 Å. That width left out its displaced neighbours. A second search, from another seed, went on from the first. It sought no saddle over 7 eV. r²SCAN screened the likely hops by single points, and refined the lowest routes by climbing-image elastic bands.", "on the potential": {"forms": 4, "elastic bands": 48}, "in r²SCAN": {"single points": 12, "relaxations": 3, "elastic bands": 3}}, "supercell": [[10.0775, 0.0, 0.0], [2.532, 9.7542, 0.0], [0.0, 0.0, 23.0]], "top layers of the clean face, in r²SCAN": {"Si": {"mean Bader charge": -1.14}, "Ta": {"mean Bader charge": 0.51}}, "forms, with energies over each method's lowest": [{"form": 1, "energy, eV": {"r²SCAN": 0.0, "PBEsol": 0.0, "RPBE": 0.0}, "in r²SCAN": {"parts": [{"part": "Ta on Si's site", "site's depth under the top": 0.0, "neighbours": {"Si": "1 at 2.57, 1 at 2.75", "Ta": "1 at 2.63, 1 at 2.67, 1 at 2.76, 1 at 2.82, 1 at 2.97, 1 at 3.11"}, "Bader charge": -0.12}, {"part": "Si adatom", "height over the top": 0.76, "straight beneath": "Ta, 2.6 down", "neighbours": {"Ta": "1 at 2.55, 1 at 2.57, 1 at 2.63, 1 at 2.65, 1 at 2.67, 1 at 2.91"}, "Bader charge": -1.06}], "the parts' distances from each other, from an antisite's lattice site": [2.44], "structure": {"elements, in order": "Si8Ta16Si12Ta25", "positions": [[0.6078, 0.4702, 6.8378], [1.8738, 1.4495, 8.7916], [1.8738, 5.3473, 6.8378], [3.1398, 6.3266, 8.7916], [5.6465, 0.4702, 6.8378], [6.9125, 1.4495, 8.7916], [6.9125, 5.3473, 6.8378], [8.1785, 6.3266, 8.7916], [1.8931, 2.7394, 6.5], [4.3931, 4.6733, 7.1756], [4.3931, 2.1234, 8.4538], [1.8545, 4.0574, 9.1294], [3.1591, 7.6165, 6.5], [5.6591, 9.5504, 7.1756], [5.6591, 7.0005, 8.4538], [3.1205, 8.9345, 9.1294], [6.9318, 2.7394, 6.5], [9.4318, 4.6733, 7.1756], [9.4318, 2.1234, 8.4538], [6.8932, 4.0574, 9.1294], [8.1978, 7.6165, 6.5], [10.6978, 9.5504, 7.1756], [10.6978, 7.0005, 8.4538], [8.1592, 8.9345, 9.1294], [3.1294, 2.4282, 10.7691], [4.4617, 3.3924, 12.8045], [4.4007, 7.3055, 10.7314], [5.6648, 8.2896, 12.6992], [6.8527, 9.2563, 14.8264], [8.1619, 2.4434, 10.7387], [9.4787, 3.4407, 12.668], [10.6142, 4.4407, 14.7924], [9.4287, 7.2983, 10.7488], [10.726, 8.2692, 12.6748], [11.8921, 9.2936, 14.7864], [4.2039, 6.22, 15.5959], [4.4456, 4.6673, 10.4137], [0.6028, 1.7365, 11.0758], [1.9138, 4.105, 12.3906], [3.0493, 1.1534, 13.0999], [0.6258, 1.7779, 14.2223], [3.0442, 3.9225, 14.8898], [5.7044, 9.5746, 10.4042], [1.8737, 6.5991, 11.0779], [3.1393, 8.9404, 12.355], [4.3724, 5.9811, 12.9819], [1.9405, 6.6725, 14.2873], [4.2994, 8.6575, 14.8487], [9.4807, 4.6943, 10.3922], [5.6442, 1.742, 11.095], [6.9214, 4.0794, 12.4381], [8.1816, 1.131, 12.9999], [5.7344, 1.5955, 14.1626], [8.1546, 3.324, 14.8155], [10.7398, 9.5631, 10.3765], [6.9074, 6.5962, 11.0818], [8.1736, 8.9387, 12.3776], [9.3587, 6.0446, 13.0786], [6.7934, 6.6483, 14.3446], [9.3123, 8.4742, 14.7665], [5.6904, 4.1734, 15.1424]]}}}, {"form": 2, "energy, eV": {"r²SCAN": 0.25, "PBEsol": 0.19, "RPBE": 0.2}, "in r²SCAN": {"parts": [{"part": "Ta adatom", "height over the top": 1.01, "straight beneath": "Ta, 2.8 down", "neighbours": {"Si": "1 at 2.55", "Ta": "1 at 2.63, 1 at 2.74, 1 at 2.81, 1 at 2.85, 1 at 3.07"}}]}}, {"form": 3, "energy, eV": {"r²SCAN": 2.48, "PBEsol": 2.42, "RPBE": 2.23}, "in r²SCAN": {"parts": [{"part": "Ta adatom", "height over the top": 1.63, "straight beneath": "no atom", "neighbours": {"Si": "1 at 2.44", "Ta": "1 at 2.54, 1 at 2.93, 1 at 2.98"}, "moment": 0.54}]}}], "hops, with energies likewise": [{"hop": 1, "from form": 2, "to form": 2, "moves": ["Ta goes 2.89 Å, from off the sites to Ta's site", "Ta goes 2.77 Å, from Ta's site to off the sites"], "saddle, eV": {"r²SCAN": 1.61, "PBEsol": 1.46, "RPBE": 1.49}, "r²SCAN Vineyard prefactor from form 1, THz": 57.0}, {"hop": 2, "from form": 2, "to form": 3, "moves": ["Ta goes 3.1 Å"], "saddle, eV": {"r²SCAN": 2.66, "PBEsol": 2.55, "RPBE": 2.41}, "r²SCAN Vineyard prefactor from form 1, THz": 73.0}, {"hop": 3, "from form": 3, "to form": 2, "moves": ["Ta goes 2.97 Å"], "saddle, eV": {"r²SCAN": 2.76, "PBEsol": 2.69, "RPBE": 2.49}, "r²SCAN Vineyard prefactor from form 1, THz": 40.0}], "directions": {"along [-1-11]": {"the hops in one period of r²SCAN's route, each in some orientation and sense": [1], "limiting hop": {"r²SCAN": 1, "PBEsol": 1, "RPBE": 1}, "migration barrier, eV": {"r²SCAN": 1.61, "PBEsol": 1.46, "RPBE": 1.49, "spread": "0.15 eV, or 10% of their mean size"}, "form 1 isn't on this route, whose barrier from its own lowest form is, in eV": {"r²SCAN": 1.37, "PBEsol": 1.27, "RPBE": 1.28}, "activation energy, with its formation, eV": {"r²SCAN": 1.92, "PBEsol": 1.72, "RPBE": 1.77, "spread": "0.20 eV, or 11% of their mean size"}, "rates": {"r²SCAN unstable mode, i THz": 1.2, "r²SCAN Vineyard prefactor from form 1, in the fixed cell, THz": 57.0, "log10 of the passages over one such saddle each way, per second, over the number of defects in the lowest form": {"100 °C": {"r²SCAN": -8.0, "PBEsol": -6.0, "RPBE": -6.3, "spread": 2.0}, "300 °C": {"r²SCAN": -0.4, "PBEsol": 0.9, "RPBE": 0.7, "spread": 1.3}, "400 °C": {"r²SCAN": 1.7, "PBEsol": 2.8, "RPBE": 2.6, "spread": 1.1}}}, "log10 of the defect's own diffusion coefficient at 300 °C, in cm²/s": {"r²SCAN": -15.0, "PBEsol": -13.7, "RPBE": -13.9}, "log10 of δD, in cm³/s": {"100 °C": {"r²SCAN": -36.4, "PBEsol": -33.7, "RPBE": -34.4, "spread": 2.7}, "300 °C": {"r²SCAN": -27.3, "PBEsol": -25.6, "RPBE": -26.1, "spread": 1.7}, "400 °C": {"r²SCAN": -24.8, "PBEsol": -23.3, "RPBE": -23.8, "spread": 1.5}}, "limiting saddle, in r²SCAN": {"moving atoms": [{"element": "Ta", "off the straight line": 0.32, "neighbours": {"Si": "1 at 2.55, 1 at 2.84", "Ta": "1 at 2.58, 1 at 2.71, 1 at 2.74, 1 at 3.18"}, "Bader charge": 0.12}, {"element": "Ta", "neighbours": {"Si": "1 at 2.64, 1 at 2.78, 1 at 2.91", "Ta": "1 at 2.68, 1 at 2.74, 1 at 2.85, 1 at 2.91, 1 at 3.08"}, "Bader charge": 0.41}], "structure": {"elements, in order": "Si8Ta16Si12Ta25", "positions": [[0.6078, 0.4702, 6.8378], [1.8738, 1.4495, 8.7916], [1.8738, 5.3473, 6.8378], [3.1398, 6.3266, 8.7916], [5.6465, 0.4702, 6.8378], [6.9125, 1.4495, 8.7916], [6.9125, 5.3473, 6.8378], [8.1785, 6.3266, 8.7916], [1.8931, 2.7394, 6.5], [4.3931, 4.6733, 7.1756], [4.3931, 2.1234, 8.4538], [1.8545, 4.0574, 9.1294], [3.1591, 7.6165, 6.5], [5.6591, 9.5504, 7.1756], [5.6591, 7.0005, 8.4538], [3.1205, 8.9345, 9.1294], [6.9318, 2.7394, 6.5], [9.4318, 4.6733, 7.1756], [9.4318, 2.1234, 8.4538], [6.8932, 4.0574, 9.1294], [8.1978, 7.6165, 6.5], [10.6978, 9.5504, 7.1756], [10.6978, 7.0005, 8.4538], [8.1592, 8.9345, 9.1294], [3.1215, 2.4091, 10.7465], [4.407, 3.357, 12.7022], [5.5286, 4.4215, 14.8631], [4.3923, 7.3224, 10.7489], [5.6966, 8.2124, 12.7501], [6.9539, 9.1176, 14.8776], [8.1566, 2.4196, 10.7697], [9.404, 3.4449, 12.6283], [10.6464, 4.4823, 14.8477], [9.4347, 7.3173, 10.7525], [10.7533, 8.3082, 12.6461], [12.281, 9.2723, 15.0134], [4.4327, 4.6687, 10.3792], [0.5994, 1.7059, 11.0859], [1.8738, 4.0576, 12.3781], [3.1295, 1.1082, 13.0487], [0.5656, 1.9513, 14.2132], [2.9815, 3.5603, 14.843], [5.7125, 9.5477, 10.418], [1.8858, 6.6247, 11.0746], [3.2133, 8.957, 12.5141], [4.3202, 5.9378, 12.9342], [1.8783, 6.6677, 14.2285], [4.4498, 7.6336, 15.0023], [9.4735, 4.6961, 10.3736], [5.6574, 1.7135, 11.0756], [6.8678, 4.09, 12.3873], [8.1317, 1.1028, 13.157], [5.6327, 1.7452, 14.303], [8.0359, 3.6892, 14.7538], [10.7593, 9.5774, 10.3822], [6.9112, 6.6014, 11.0639], [8.1648, 8.958, 12.3977], [9.4295, 6.0393, 13.0664], [7.0225, 6.5331, 14.1867], [9.4976, 8.6772, 14.7759], [2.262, 0.5427, 15.5508]]}}}, "across [-1-11]": {"the hops in one period of r²SCAN's route, each in some orientation and sense": [3, 2], "limiting hop": {"r²SCAN": 3, "PBEsol": 3, "RPBE": 3}, "migration barrier, eV": {"r²SCAN": 2.76, "PBEsol": 2.69, "RPBE": 2.49, "spread": "0.27 eV, or 10% of their mean size"}, "form 1 isn't on this route, whose barrier from its own lowest form is, in eV": {"r²SCAN": 2.51, "PBEsol": 2.5, "RPBE": 2.29}, "activation energy, with its formation, eV": {"r²SCAN": 3.07, "PBEsol": 2.95, "RPBE": 2.78, "spread": "0.29 eV, or 10% of their mean size"}, "rates": {"r²SCAN unstable mode, i THz": 1.2, "r²SCAN Vineyard prefactor from form 1, in the fixed cell, THz": 40.0, "log10 of the passages over one such saddle each way, per second, over the number of defects in the lowest form": {"100 °C": {"r²SCAN": -23.7, "PBEsol": -22.7, "RPBE": -20.1, "spread": 3.6}, "300 °C": {"r²SCAN": -10.7, "PBEsol": -10.0, "RPBE": -8.3, "spread": 2.4}, "400 °C": {"r²SCAN": -7.1, "PBEsol": -6.5, "RPBE": -5.1, "spread": 2.0}}}, "log10 of the defect's own diffusion coefficient at 300 °C, in cm²/s": {"r²SCAN": -25.3, "PBEsol": -24.7, "RPBE": -23.0}, "log10 of δD, in cm³/s": {"100 °C": {"r²SCAN": -52.1, "PBEsol": -50.4, "RPBE": -48.2, "spread": 3.9}, "300 °C": {"r²SCAN": -37.6, "PBEsol": -36.6, "RPBE": -35.2, "spread": 2.4}, "400 °C": {"r²SCAN": -33.6, "PBEsol": -32.7, "RPBE": -31.5, "spread": 2.1}}, "limiting saddle, in r²SCAN": {"moving atoms": [{"element": "Ta", "off the straight line": 0.19, "neighbours": {"Ta": "1 at 2.49, 1 at 2.61", "Si": "1 at 2.64"}, "Bader charge": 0.07}], "structure": {"elements, in order": "Si8Ta16Si12Ta25", "positions": [[0.6078, 0.4702, 6.8378], [1.8738, 1.4495, 8.7916], [1.8738, 5.3473, 6.8378], [3.1398, 6.3266, 8.7916], [5.6465, 0.4702, 6.8378], [6.9125, 1.4495, 8.7916], [6.9125, 5.3473, 6.8378], [8.1785, 6.3266, 8.7916], [1.8931, 2.7394, 6.5], [4.3931, 4.6733, 7.1756], [4.3931, 2.1234, 8.4538], [1.8545, 4.0574, 9.1294], [3.1591, 7.6165, 6.5], [5.6591, 9.5504, 7.1756], [5.6591, 7.0005, 8.4538], [3.1205, 8.9345, 9.1294], [6.9318, 2.7394, 6.5], [9.4318, 4.6733, 7.1756], [9.4318, 2.1234, 8.4538], [6.8932, 4.0574, 9.1294], [8.1978, 7.6165, 6.5], [10.6978, 9.5504, 7.1756], [10.6978, 7.0005, 8.4538], [8.1592, 8.9345, 9.1294], [3.1396, 2.4156, 10.7636], [4.4276, 3.4002, 12.6963], [5.6865, 4.3914, 14.8447], [4.3994, 7.2945, 10.751], [5.689, 8.2789, 12.6934], [6.8959, 9.2501, 14.8776], [8.1678, 2.4249, 10.7435], [9.4478, 3.4178, 12.6507], [10.6762, 4.3746, 14.85], [9.4304, 7.2979, 10.756], [10.7295, 8.2857, 12.6682], [11.8551, 9.2452, 14.7851], [4.4368, 4.6832, 10.404], [0.6187, 1.7473, 11.0614], [1.8835, 4.067, 12.3655], [3.1334, 1.1233, 13.1138], [0.5994, 1.6954, 14.125], [3.0866, 3.7303, 14.843], [5.7071, 9.5621, 10.3972], [1.8713, 6.5981, 11.0833], [3.1589, 8.9582, 12.3576], [4.3701, 6.0237, 13.082], [1.9272, 6.6491, 14.2007], [4.2965, 8.6864, 14.7689], [9.4728, 4.691, 10.384], [5.6541, 1.7358, 11.0785], [6.9296, 4.0799, 12.382], [8.0546, 1.1439, 13.0597], [5.6708, 1.767, 14.2718], [8.1178, 3.5571, 14.797], [10.7364, 9.5571, 10.3826], [6.9148, 6.6066, 11.0859], [8.1783, 8.9511, 12.3845], [9.4126, 6.0114, 13.0905], [6.9485, 6.6471, 14.2402], [9.3355, 8.4808, 14.7659], [1.4409, 2.3848, 16.3655]]}}}}, "for reference, copper's adatom on (111), calculated alike": {"migration barrier, eV": {"r²SCAN": 0.05, "PBEsol": 0.05, "RPBE": 0.05}, "activation energy, with its formation, eV": {"r²SCAN": 0.94, "PBEsol": 0.99, "RPBE": 0.75}}, "doubts": ["In r²SCAN the Ta vacancy on (101) forms for under 0.15 eV, so in equilibrium this face wouldn't stay as it was cut.", "Some of these results are doubtful; see the notes after them."], "notes_on_the_results": {"doubts": ["In r²SCAN the Si adatom on (101) forms for under 0.15 eV, so in equilibrium this face wouldn't stay as it was cut."]}, "run_times": ["r²SCAN relaxation of the crystal, and its stresses in each functional, in the DFT code (6 atoms): 77 s on 16 vCPUs (AMD EPYC).", "r²SCAN relaxation of the clean face in the DFT code (15 atoms): 97 s on 16 vCPUs (Intel Xeon).", "r²SCAN relaxation, 5 runs (60 to 61 atoms): 10 to 19 s each on one H100.", "r²SCAN single point, with a search for lower electronic states, in the DFT code (60 atoms): 38 s on one H100.", "PBEsol single point, with a search for lower electronic states, in the DFT code, 6 runs (60 to 61 atoms): 139 to 440 s each on 16 vCPUs (AMD EPYC, Intel Xeon).", "RPBE single point, with a search for lower electronic states, in the DFT code, 4 runs (60 to 61 atoms): 203 to 549 s each on 16 vCPUs (AMD EPYC, Intel Xeon).", "r²SCAN vibrations in the DFT code (60 atoms): 3,027 s on 16 vCPUs (AMD EPYC).", "search for forms and paths on a learned potential, 2 runs (61 atoms): 615 to 982 s each on 16 vCPUs (AMD EPYC).", "r²SCAN single points on proposed structures in the DFT code, 3 runs (61 atoms): 11 to 21 s each on one H100.", "r²SCAN climbing-image elastic band in the DFT code, 3 runs (61 atoms): 27 to 37 s each on one H100.", "r²SCAN single point, with a search for lower electronic states, in the DFT code, 6 runs (61 atoms): 507 to 1,890 s each on 16 vCPUs (AMD EPYC, Intel Xeon).", "RPBE single point, with a search for lower electronic states, in the DFT code, 3 runs (61 atoms): 15 to 20 s each on one H100.", "r²SCAN vibrations, for some of the atoms, in the DFT code, 9 runs (61 atoms): 73 to 93 s each on one H100.", "PBEsol single point, with a search for lower electronic states, in the DFT code (61 atoms): 17 s on one H100."]}